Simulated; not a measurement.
{"formula": "Li2CaTa2O7", "space_group": "Pnma", "property": "electric field gradients and quadrupole couplings", "method": {"name": "r²SCAN", "program": "dft", "known_error": "In our tests on 74 crystals, 83 quadrupole couplings of various elements lay typically 10% from the measured ones, and within 25% four times in five, though small ones can be far off."}, "notes": ["The gradients are for atoms at rest. Vzz is the tensor's principal value of largest size. A coupling is the size of eQVzz/h, for the isotope's tabulated quadrupole moment Q (Stone, IAEA, INDC(NDS)-0833, 2021). A site's number counts its element's sites in the structure's order.", "Spin–orbit coupling is left out, which can move the gradients at and beside Ta. In our tests it moved some heavy elements' by next to nothing, and Bi's in Bi₂Se₃ by over half.", "The remaining notes are on the crystal's structure and ground state.", "In a wide-gap oxide of Ti, V, Nb, Ta, Mo or W, the gap in r²SCAN is typically 0 to 15% below the measured edge of absorption, by our tests."], "values": {"sites": {"Li": {"Vzz_1e21_V_per_m2": -0.127, "asymmetry": 0.51, "Vzz_axis": "at 31° to its shortest bond (to O)", "isotope": "7Li", "quadrupole_coupling_size_MHz": 0.122, "highest_NQR_line_MHz": 0.064}, "Ca": {"Vzz_1e21_V_per_m2": -1.86, "asymmetry": 0.3, "isotope": "43Ca", "quadrupole_coupling_size_MHz": 1.83, "highest_NQR_line_MHz": 0.389}, "Ta": {"Vzz_1e21_V_per_m2": -15.3, "asymmetry": 0.22, "isotope": "181Ta", "quadrupole_coupling_size_MHz": 1172, "highest_NQR_line_MHz": 250}, "O1": {"Vzz_1e21_V_per_m2": 2.22, "asymmetry": 0.51, "isotope": "17O", "quadrupole_coupling_size_MHz": 1.37, "highest_NQR_line_MHz": 0.394}, "O2": {"Vzz_1e21_V_per_m2": 2.32, "asymmetry": 0.73, "isotope": "17O", "quadrupole_coupling_size_MHz": 1.44, "highest_NQR_line_MHz": 0.397}, "O3": {"Vzz_1e21_V_per_m2": 2.31, "asymmetry": 0.54, "isotope": "17O", "quadrupole_coupling_size_MHz": 1.43, "highest_NQR_line_MHz": 0.407}, "O4": {"Vzz_1e21_V_per_m2": -2.19, "asymmetry": 0.15, "isotope": "17O", "quadrupole_coupling_size_MHz": 1.36, "highest_NQR_line_MHz": 0.406}}}, "structure": {"cell": {"a": 5.516, "b": 18.186, "c": 5.446}, "sites": [["Li", "8d", 0.0101, 0.0122, 0.2478], ["Ca", "4c", 0.2044, 0.25, 0.9985], ["Ta", "8d", 0.2399, 0.1375, 0.5013], ["O", "4c", 0.2713, 0.25, 0.4204], ["O", "8d", 0.0309, 0.665, 0.2824], ["O", "8d", 0.0423, 0.1311, 0.2073], ["O", "8d", 0.2425, 0.0361, 0.5496]], "relaxed_in": "r²SCAN", "starting_structure": "a calculated one from the Materials Project"}, "ground_state": {"method": "r²SCAN", "program": "dft", "energy_above_hull_meV_per_atom": 0, "magnetic_order": "none"}, "run_times": {"this_property": ["r²SCAN single point with electric field gradients (48 atoms, 72 k-points): 17 s on 16 vCPUs (AMD EPYC)."]}}